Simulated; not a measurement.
{"formula": "BaPdO3", "space_group": "P6_3mc", "property": "infrared spectrum", "method": {"name": "r²SCAN, from the harmonic vibrations at Γ and the Born charges", "program": "dft", "known_error": "In our tests of r²SCAN on 200 measured infrared and Raman lines of 41 crystals, half of the frequencies were within 1.6% and nine in ten within 7%, soft ones worst, but no intensity was compared with a measurement."}, "notes": ["Only a few kinds of bond are examined in naming a mode's motion, so it may also stretch others.", "The lines are at their harmonic, transverse frequencies. Stability away from Γ wasn't calculated. Intensities are areas, averaged over directions and for a mole of the formula as it's written. A relative one has the largest as 100, and is null where symmetry forbids the line. Brackets give the direction of the field that is absorbed. Only the main shares of the kinetic energy are given.", "The remaining notes are on the crystal's structure and ground state.", "In our tests on compounds of Rh, Ir, Pd, Pt or Au with oxygen or a halogen, the gap in r²SCAN was typically 30 to 50% narrower than HSE06's, which may itself be too wide."], "caution": "The crystal's structure or ground state is in some doubt; see the notes after the results.", "structure": {"cell": {"a": 5.72, "c": 5.326}, "sites": [["Ba", "2b", "1/3", "2/3", 0], ["Pd", "2a", 0, 0, 0.1528], ["O", "6c", 0.1525, 0.8475, 0.401]], "relaxed_in": "r²SCAN", "starting_structure": "a calculated one from the Open Quantum Materials Database"}, "values": {"infrared_active_lines": 7, "strongest_line_cm-1": 458, "its_intensity_km_per_mol": 1570, "total_intensity_km_per_mol": 2799, "highest_polar_longitudinal_frequency_cm-1": 618, "lines": [{"frequency_cm-1": 74, "symmetry": "A1 (∥ c)", "relative_intensity": 4, "raman_active": true, "kinetic_energy": "Ba 53%, Pd 34%"}, {"frequency_cm-1": 89, "symmetry": "B1", "relative_intensity": null, "raman_active": false, "kinetic_energy": "Ba 100%"}, {"frequency_cm-1": 105, "symmetry": "E2", "relative_intensity": null, "raman_active": true, "kinetic_energy": "Ba 100%"}, {"frequency_cm-1": 107, "symmetry": "A2", "relative_intensity": null, "raman_active": false, "kinetic_energy": "O 100%"}, {"frequency_cm-1": 116, "symmetry": "E1 (⊥ c)", "relative_intensity": 18, "raman_active": true, "kinetic_energy": "Ba 53%, Pd 33%"}, {"frequency_cm-1": 209, "symmetry": "E2", "relative_intensity": null, "raman_active": true, "kinetic_energy": "Pd 79%, O 21%"}, {"frequency_cm-1": 283, "symmetry": "E2", "relative_intensity": null, "raman_active": true, "kinetic_energy": "O 100%"}, {"frequency_cm-1": 295, "symmetry": "B2", "relative_intensity": null, "raman_active": false, "kinetic_energy": "O 100%"}, {"frequency_cm-1": 381, "symmetry": "E1 (⊥ c)", "relative_intensity": 5, "raman_active": true, "kinetic_energy": "O 91%"}, {"frequency_cm-1": 399, "symmetry": "B1", "relative_intensity": null, "raman_active": false, "kinetic_energy": "Pd 81%, O 19%"}, {"frequency_cm-1": 421, "symmetry": "E2", "relative_intensity": null, "raman_active": true, "kinetic_energy": "O 79%, Pd 21%", "motion": "stretches Pd–O"}, {"frequency_cm-1": 458, "symmetry": "A1 (∥ c)", "relative_intensity": 100, "raman_active": true, "kinetic_energy": "O 70%, Pd 30%", "motion": "stretches Pd–O"}, {"frequency_cm-1": 459, "symmetry": "E1 (⊥ c)", "relative_intensity": 0, "raman_active": true, "kinetic_energy": "O 100%", "motion": "stretches Pd–O"}, {"frequency_cm-1": 490, "symmetry": "B1", "relative_intensity": null, "raman_active": false, "kinetic_energy": "O 99%", "motion": "stretches Pd–O"}, {"frequency_cm-1": 522, "symmetry": "E2", "relative_intensity": null, "raman_active": true, "kinetic_energy": "O 100%", "motion": "stretches Pd–O"}, {"frequency_cm-1": 560, "symmetry": "E1 (⊥ c)", "relative_intensity": 50, "raman_active": true, "kinetic_energy": "O 78%, Pd 22%", "motion": "stretches Pd–O"}, {"frequency_cm-1": 600, "symmetry": "B1", "relative_intensity": null, "raman_active": false, "kinetic_energy": "O 81%, Pd 18%", "motion": "stretches Pd–O"}, {"frequency_cm-1": 605, "symmetry": "A1 (∥ c)", "relative_intensity": 0, "raman_active": true, "kinetic_energy": "O 100%", "motion": "stretches Pd–O"}]}, "ground_state": {"method": "r²SCAN", "program": "dft", "energy_above_hull_meV_per_atom": 16, "magnetic_order": "none"}, "notes_on_the_results": {"notes": ["By symmetry, the optical modes are 5E2, seen in Raman spectra alone; 3A1 + 4E1, seen in both Raman and infrared spectra; and A2 + 4B1 + B2, seen in neither.", "The Born charges, as means over directions and each element's atoms, are 2.96 for Ba, 2.81 for Pd and −1.92 for O. A line's dipole needn't follow from the mean Born charges, since their principal values run from 1.44 to 5.55 for Pd and from −2.73 to −1.04 for O.", "The remaining notes are on the crystal's structure and ground state.", "The crystal lies 16 meV per atom above another structure of this formula, one built by analogy with a form of BaMnO₃, in space group P6_3cm."]}, "run_times": {"this_property": ["r²SCAN DFPT Γ-point phonons, permittivity and Born charges with their ground state (10 atoms, 5×5×5 k-mesh, further k-points of its own for the field's response): 28 s on 16 vCPUs (Intel Xeon)."]}}